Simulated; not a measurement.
{"conductor": "RuAl (CsCl type)", "space_group": "Pm-3m (221)", "shape": "a free-standing (110) film", "atoms_in_the_bare_cut's_repeat": "Al11Ru11", "nominal_thickness_nm_at_r²SCAN's_lattice": 2.32, "series": ["The (110) films of RuAl (CsCl type)"], "about": "The ballistic conductance counts the channels that are open along the current, with the atoms at rest. It's the most that this perfect periodic structure could pass, with ideal contacts, and isn't a resistivity: a real line conducts far less once it's longer than a mean free path, and roughness can scatter its surface's states most.", "method": "Plane-wave PAW DFT in VASP, in r²SCAN, PBEsol, RPBE and PBEsol+SOC, at 450 eV, with the datasets Al and Ru_pv, about 15 Å of vacuum and no dipole correction. The structure is r²SCAN's, and in PBEsol and RPBE it's scaled evenly to that method's own bulk volume, without being relaxed again. PBEsol+SOC adds spin–orbit coupling to PBEsol's converged potential, without further self-consistency. The self-consistent run, which gives the work function, has a Gaussian smearing of 0.06 eV, and k-points that span 60 Å or more. In its fixed potential we took the bands and their slopes at 176 k-points in r²SCAN. Our own script then continued each level linearly across its cell of that mesh, found the chemical potential at 300 K, and averaged the number of open channels over the electrons' energies. The bulk's values are calculated likewise, along the same direction. The nominal thickness is that of a layer that holds the conductor's atoms at the bulk's mean volume for an atom. The excess energy is at 0 K, over as much of the bulk crystal as its atoms make. 1 fΩ m² is 10⁻¹⁵ Ω m², and one quantum is 77.5 µS.", "structure_found_by": "It's a flat cut through the crystal. It keeps r²SCAN's bulk lattice along its plane, in the shortest repeat. PBEsol relaxed all its atoms, both as cut and from a shaken start with no symmetry. The shaken one ended no lower, to within 7 meV, so r²SCAN then relaxed the other. Longer repeats and other packings weren't searched, so it needn't be the lowest form, and a real film might reconstruct or break up. r²SCAN's relaxation has 0.1 eV of smearing, and k-points that span 40 Å or more. With those it also tried a start with parallel moments and one with mixed signs. The cell is 0.005 eV lower with moments, so it was relaxed again with them, and the other methods start from those. Each method's final run also started from larger moments, whose state is taken, with no further relaxation, if it's over 3 meV lower. Another magnetic order may be lower still.", "tests": "Our sums gave free electrons' exact conductance within 1% in one, two and three dimensions, but they can miscount at a node or a small gap, usually upwards, unless the mesh there is very fine. Several metals' bulk conductances are within about 1% of those that a second code, our DFT code, gave by another method, and CoSi's and CuAl2's within 3%. A finer mesh moved most tested bulks' by at most about 1%. In seven films, of Cu, Ru, Mo, NiAl, MoP, CoSi and NbAs, a cutoff of 600 eV, 5 Å more vacuum, denser k-points or a finer mesh for the bands moved r²SCAN's conductance by at most 1.1%, its excess energy by 0.4% and its work function by 0.03 eV (0.7%). ", "lab_check": "The conductance hasn't been checked against measurements. The work functions missed our check, on 24 clean faces of ten elements, in films of 1.5 nm or more, against Derry, Kern and Worth's recommended values (as arXiv:1902.07811 quotes them). On average r²SCAN's were 0.28 eV (5.9%) off, PBEsol's 0.20 eV (4.2%) and RPBE's 0.41 eV (8.7%), mostly too low, where our mark was 5%. Their changes between faces were 38 to 43% off, against a mark of 35%, though about 89% had the right sign.", "doubts": ["Some of these results are doubtful; see the notes after them."], "results": {"r²SCAN": {"ballistic_conductance_along": {"[001]": {"in_quanta_of_2e2_over_h_per_nm_of_width": 34.8, "per_area_of_the_cross_section_per_fOhm_m2": 1.16, "the_bulk's_per_fOhm_m2": 1.27, "over_the_bulk's": 0.916, "quanta_with_the_chemical_potential_shifted_by_eV": {"-0.2": 37.5, "-0.1": 35.9, "+0.1": 32.6, "+0.2": 29.0}, "percent_in_the_up_spin": 50, "conductivity_over_the_bulk's_if_all_states_had_one_lifetime": 0.774}, "[1-10]": {"in_quanta_of_2e2_over_h_per_nm_of_width": 27.4, "per_area_of_the_cross_section_per_fOhm_m2": 0.916, "the_bulk's_per_fOhm_m2": 1.36, "over_the_bulk's": 0.673, "quanta_with_the_chemical_potential_shifted_by_eV": {"-0.2": 30.8, "-0.1": 29.0, "+0.1": 25.6, "+0.2": 22.2}, "percent_in_the_up_spin": 47, "conductivity_over_the_bulk's_if_all_states_had_one_lifetime": 0.562}}, "density_of_states_at_the_chemical_potential_per_eV_and_atom_of_the_conductor": 0.776, "the_bulk's_density_of_states": 0.773, "work_function_eV": 4.79, "excess_energy_eV_per_atom": 0.175, "excess_energy_per_nominal_surface_J_m2": 2.45, "moments_in_the_atoms'_spheres_muB": {"least": -0.03, "most": 0.32, "sum": 0.64}}, "PBEsol": {"lengths_scaled_by": 0.9978, "ballistic_conductance_along": {"[001]": {"in_quanta_of_2e2_over_h_per_nm_of_width": 35.1, "per_area_of_the_cross_section_per_fOhm_m2": 1.18, "the_bulk's_per_fOhm_m2": 1.28, "over_the_bulk's": 0.918, "quanta_with_the_chemical_potential_shifted_by_eV": {"-0.2": 36.0, "-0.1": 36.2, "+0.1": 34.2, "+0.2": 30.9}, "conductivity_over_the_bulk's_if_all_states_had_one_lifetime": 0.773}, "[1-10]": {"in_quanta_of_2e2_over_h_per_nm_of_width": 27.9, "per_area_of_the_cross_section_per_fOhm_m2": 0.935, "the_bulk's_per_fOhm_m2": 1.37, "over_the_bulk's": 0.683, "quanta_with_the_chemical_potential_shifted_by_eV": {"-0.2": 30.2, "-0.1": 28.9, "+0.1": 25.5, "+0.2": 22.4}, "conductivity_over_the_bulk's_if_all_states_had_one_lifetime": 0.563}}, "density_of_states_at_the_chemical_potential_per_eV_and_atom_of_the_conductor": 0.806, "the_bulk's_density_of_states": 0.794, "work_function_eV": 4.82, "excess_energy_eV_per_atom": 0.18, "excess_energy_per_nominal_surface_J_m2": 2.54, "moments_in_the_atoms'_spheres_muB": "none"}, "RPBE": {"lengths_scaled_by": 1.0125, "ballistic_conductance_along": {"[001]": {"in_quanta_of_2e2_over_h_per_nm_of_width": 34.4, "per_area_of_the_cross_section_per_fOhm_m2": 1.13, "the_bulk's_per_fOhm_m2": 1.24, "over_the_bulk's": 0.914, "quanta_with_the_chemical_potential_shifted_by_eV": {"-0.2": 37.2, "-0.1": 36.5, "+0.1": 32.7, "+0.2": 29.1}, "conductivity_over_the_bulk's_if_all_states_had_one_lifetime": 0.755}, "[1-10]": {"in_quanta_of_2e2_over_h_per_nm_of_width": 27.3, "per_area_of_the_cross_section_per_fOhm_m2": 0.902, "the_bulk's_per_fOhm_m2": 1.33, "over_the_bulk's": 0.679, "quanta_with_the_chemical_potential_shifted_by_eV": {"-0.2": 30.0, "-0.1": 28.8, "+0.1": 25.0, "+0.2": 21.3}, "conductivity_over_the_bulk's_if_all_states_had_one_lifetime": 0.558}}, "density_of_states_at_the_chemical_potential_per_eV_and_atom_of_the_conductor": 0.873, "the_bulk's_density_of_states": 0.855, "work_function_eV": 4.6, "excess_energy_eV_per_atom": 0.151, "excess_energy_per_nominal_surface_J_m2": 2.07, "moments_in_the_atoms'_spheres_muB": "none"}, "PBEsol+SOC": {"lengths_scaled_by": 0.9978, "ballistic_conductance_along": {"[001]": {"in_quanta_of_2e2_over_h_per_nm_of_width": 34.7, "per_area_of_the_cross_section_per_fOhm_m2": 1.16, "the_bulk's_per_fOhm_m2": 1.26, "over_the_bulk's": 0.919, "quanta_with_the_chemical_potential_shifted_by_eV": {"-0.2": 34.5, "-0.1": 35.0, "+0.1": 33.0, "+0.2": 30.6}, "conductivity_over_the_bulk's_if_all_states_had_one_lifetime": 0.743}, "[1-10]": {"in_quanta_of_2e2_over_h_per_nm_of_width": 25.7, "per_area_of_the_cross_section_per_fOhm_m2": 0.859, "the_bulk's_per_fOhm_m2": 1.34, "over_the_bulk's": 0.643, "quanta_with_the_chemical_potential_shifted_by_eV": {"-0.2": 27.8, "-0.1": 26.8, "+0.1": 23.9, "+0.2": 21.6}, "conductivity_over_the_bulk's_if_all_states_had_one_lifetime": 0.527}}, "density_of_states_at_the_chemical_potential_per_eV_and_atom_of_the_conductor": 0.818, "the_bulk's_density_of_states": 0.787}}, "agreement_on_the_conductance_per_area": {"[001]": {"range_across_methods_as_percent_of_their_mean": 4, "it_is": "below the bulk's in every method"}, "[1-10]": {"range_across_methods_as_percent_of_their_mean": 8, "it_is": "below the bulk's in every method"}}, "inside_the_film": {"about": "In r²SCAN. The shares of the conductance along [001] weigh each state by its projections on the atoms' spheres, which favour d orbitals.", "layers": 11, "spacings_of_the_top_layers_in_the_bulk_and_here_A": [[2.109, 2.093], [2.109, 2.1], [2.109, 2.11]], "percent_of_the_conductance_by_layer_from_the_top": [["AlRu", 9.5], ["AlRu", 8.6], ["AlRu", 8.8], ["AlRu", 9.2], ["AlRu", 9.0], ["AlRu", 9.5], ["AlRu", 9.0], ["AlRu", 9.2], ["AlRu", 8.8], ["AlRu", 8.6], ["AlRu", 9.5]]}, "structure_in_r²SCAN": {"repeat_A": [[2.983, 0.0, 0.0], [0.0, 4.2186, 0.0]], "currents'_directions": {"[001]": [1.0, 0.0, 0.0], "[1-10]": [0.0, 1.0, 0.0]}, "atoms_A": [["Al", 1.492, 2.109, 7.545], ["Ru", 0.0, 0.0, 7.514], ["Al", 1.492, 0.0, 9.616], ["Ru", 0.0, 2.109, 9.629], ["Al", 1.492, 2.109, 11.723], ["Ru", 0.0, 0.0, 11.721], ["Al", 1.492, 0.0, 13.833], ["Ru", 0.0, 2.109, 13.832], ["Al", 1.492, 2.109, 15.943], ["Ru", 0.0, 0.0, 15.942], ["Al", 1.492, 0.0, 18.05], ["Ru", 0.0, 2.109, 18.05], ["Al", 1.492, 2.109, 20.157], ["Ru", 0.0, 0.0, 20.158], ["Al", 1.492, 0.0, 22.267], ["Ru", 0.0, 2.109, 22.268], ["Al", 1.492, 2.109, 24.377], ["Ru", 0.0, 0.0, 24.379], ["Al", 1.492, 0.0, 26.484], ["Ru", 0.0, 2.109, 26.471], ["Al", 1.492, 2.109, 28.555], ["Ru", 0.0, 0.0, 28.586]], "their_moments_muB": [-0.01, 0.32, -0.01, 0.08, 0.0, -0.02, 0.0, -0.03, 0.0, -0.02, 0.0, -0.02, 0.0, -0.02, 0.0, -0.03, 0.0, -0.02, -0.01, 0.08, -0.01, 0.32]}, "notes_on_the_results": {"doubts": ["It has moments in r²SCAN, unlike the bulk in these runs. r²SCAN tends to overestimate a metal's moments, so they may be too large or spurious.", "The methods differ by over half on the largest moment, which is part of their spread."]}, "run_times": ["r²SCAN relaxation of a bulk crystal, in VASP (2 atoms): 20 s on 16 vCPUs (AMD EPYC).", "r²SCAN bands of a bulk crystal, in VASP (2 atoms): 431 s on 16 vCPUs (Intel Xeon).", "PBEsol relaxation of a bulk crystal, in VASP, 2 runs (2 atoms): 6 to 12 s each on 16 vCPUs (AMD EPYC, Intel Xeon).", "PBEsol bands of a bulk crystal, in VASP (2 atoms): 132 s on 16 vCPUs (Intel Xeon).", "RPBE relaxation of a bulk crystal, in VASP, 2 runs (2 atoms): 7 to 16 s each on 16 vCPUs (AMD EPYC).", "RPBE bands of a bulk crystal, in VASP (2 atoms): 176 s on 16 vCPUs (Intel Xeon).", "PBEsol bands with spin–orbit coupling of a bulk crystal, in VASP (2 atoms): 924 s on 16 vCPUs (AMD EPYC).", "PBEsol relaxation of a film, in VASP, 2 runs (22 atoms): 738 to 2,196 s each on 16 vCPUs (AMD EPYC, Intel Xeon).", "r²SCAN relaxation of a film, in VASP, 2 runs (22 atoms): 1,989 to 6,090 s each on 16 vCPUs (AMD EPYC, Intel Xeon).", "r²SCAN single point of a film, in VASP, 3 runs (22 atoms): 1,519 to 4,510 s each on 16 vCPUs (AMD EPYC, Intel Xeon).", "r²SCAN bands of a film, in VASP (22 atoms): 11,237 s on 16 vCPUs (AMD EPYC).", "r²SCAN single point of a bulk crystal, in VASP (2 atoms): 220 s on 16 vCPUs (AMD EPYC).", "PBEsol bands of a film, in VASP (22 atoms): 6,174 s on 16 vCPUs (AMD EPYC).", "PBEsol single point of a film, in VASP (22 atoms): 2,721 s on 16 vCPUs (AMD EPYC).", "PBEsol single point of a bulk crystal, in VASP (2 atoms): 42 s on 16 vCPUs (AMD EPYC).", "RPBE bands of a film, in VASP (22 atoms): 6,180 s on 16 vCPUs (AMD EPYC).", "RPBE single point of a film, in VASP (22 atoms): 2,591 s on 16 vCPUs (AMD EPYC).", "RPBE single point of a bulk crystal, in VASP (2 atoms): 80 s on 16 vCPUs (AMD EPYC).", "PBEsol bands with spin–orbit coupling of a film, in VASP (22 atoms): 8,496 s on 16 vCPUs (AMD EPYC)."]}